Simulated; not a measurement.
{"formula": "ZnInGaO4", "space_group": "Cmcm", "property": "point defect", "of": {"defect": "Al on Zn's site"}, "method": {"name": "HSE06 supercell at one k-point, with the atoms held where r²SCAN left them after a search in PBEsol, and corrected for its size", "program": "VASP 6.6.1, with our DFT code for the band gap and the permittivities, and pydefect 0.10.1 for the correction", "known_error": "Twenty donors' levels were 0.13 eV from measured ones on average, but the eight deeper than 0.1 eV were 0.3 off and the worst 1.2."}, "notes": ["Charges from +1 to −1 were calculated, in a supercell of 84 atoms whose images lie 9.8 Å apart. There, at one mean-value k-point, away from Γ, VASP relaxed eight defect structures with PBEsol, and then, with r²SCAN, the best at each charge that the defect held. A relaxation stops, often at its first step in the second functional, once it is predicted to gain under 4 meV more in the first or 8 meV in the second, and that gain is counted. One that runs out of steps may have up to 50 meV left. The size correction (after Kumagai and Oba) uses a static permittivity of 9 to 23 by axis.", "Only the nearest neighbours are listed, so longer bonds may be left out.", "The remaining notes are on the crystal's structure and ground state.", "The gap of an oxide of Zn, Cd, In or tetravalent Sn in r²SCAN is often half the real one."], "caution": "Some of these results are doubtful; see the notes after them.", "structure": {"cell": {"a": 5.797, "b": 8.96, "c": 6.419}, "sites": [["Zn", "4c", 0, 0.3383, 0.25], ["In", "4a", 0, 0, 0], ["Ga", "4c", 0, 0.6536, 0.25], ["O", "8f", 0, 0.2367, 0.5119], ["O", "8g", 0.2389, 0.5086, 0.25]], "relaxed_in": "r²SCAN", "starting_structure": "a calculated one from the Alexandria database"}, "values": {"host_band_gap_eV": 2.74, "stable_charges": [1, 0], "transition_levels": [{"charges": "+1/0", "above_valence_band_eV": 2.72, "below_conduction_band_eV": 0.02, "kind": "shallow donor"}]}, "ground_state": {"method": "r²SCAN", "program": "our DFT code", "energy_above_hull_meV_per_atom": 62, "magnetic_order": "none"}, "notes_on_the_results": {"notes": ["VASP then ran HSE06 on two of the defect's structures and on the perfect cell, with the atoms held. Those are the states that were stable in r²SCAN or might become so, and the hybrid hasn't tested any other charge. The valence-band top is the perfect cell's highest level, moved by r²SCAN's step from its k-point to the true top, and the gap of 2.7 eV is HSE06's by our DFT code.", "As the Fermi level rises through the gap, the defect's charge goes from +1 to 0. (+1/0) is shallow: no deeper state of its electron was found, and a hydrogen-like model with a calculated band mass of 0.22 free-electron masses binds it by roughly 0.021 eV. No negative state was found to be stable in the gap.", "Counting from the valence-band top, the study from r²SCAN's energies, in the same gap, has (+1/0) shallow, about 0.021 eV from the conduction-band bottom by a hydrogen-like model.", "At a charge of +1, it has 4 O at 1.77 to 1.84 Å, where Zn had 4 O at 1.91 to 2.06 Å.", "In HSE06 some of the charge is in a band at a charge of 0, so that state is left out.", "At a charge of −1 the extra electrons spread widely from each of the search's usual starting structures that settled in PBEsol, whose conduction band lies too low. So four distorted starting structures were relaxed again at a k-point where that band lies 0.96 eV higher. None gave a settled structure with those electrons localised in the gap. A DX centre isn't ruled out.", "These further numbers aren't settled. A state at a charge of 0 isn't counted, since some of the charge is in a band. If it is counted, then by HSE06's own states, at +1 and 0, (+1/0) lies 0.65 eV inside the conduction band. The energy of so spread an electron depends on the cell. At its one k-point, the perfect crystal's lowest empty level lies 0.94 eV above the conduction-band bottom, and the electron gains up to 0.13 eV by exchange with itself.", "A shallow level's depth isn't the hybrid's own, since the model takes its mass and permittivity from the study in r²SCAN. HSE06 often makes so wide a gap too narrow, by a few tenths of an eV or, in the widest, by over 2 eV, so levels may lie further from one edge or both than is given, and one just inside the true gap may be missed.", "The remaining notes are on the crystal's structure and ground state.", "Another structure of this formula, one from the Materials Project in space group R3m, lies 40 meV per atom below the crystal."]}, "run_times": {"this_property": ["Our DFT code, r²SCAN single point (14 atoms, 60 k-points): 9 s on 4 vCPUs (AMD EPYC).", "Our DFT code, HSE06 single point (14 atoms, 64 k-points): 37 s on 16 vCPUs (AMD EPYC).", "Our DFT code, r²SCAN single point with band energies (14 atoms, 180 k-points, bands at 4 k-points): 11 s on 4 vCPUs (AMD EPYC).", "Our DFT code, r²SCAN DFPT Γ-point phonons, permittivity and Born charges with their ground state (14 atoms, 96 k-points, further k-points of its own for the field's response): 45 s on 16 vCPUs (AMD EPYC).", "pydefect, finite-size charge corrections, 8 runs: 2 to 4 s each on 4 vCPUs (AMD EPYC), summing to 24 s.", "Its runs, timed or not, include those on the perfect crystal, and the semilocal search for the defect's structures."]}}